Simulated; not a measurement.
{"formula": "RhPdBi", "space_group": "P4/nmm", "property": "relaxed structure and formation energy", "method": {"name": "r²SCAN", "program": "dft", "known_error": "On compounds other than oxides and halides in our tests, it missed measured formation enthalpies by 0.06 eV per atom and volumes by 1.6% on average. Its competing phases and elements may have used any of our builds. Put on one zero, their energies agreed within 0.13 meV per atom in nine of ten, but about one magnetic run in fifty ended in another state."}, "notes": ["A learned potential took the relaxation's first steps, and DFT finished it. No distortion of lower symmetry was looked for, except any that an order of spins or orbitals brings, so the crystal may be unstable against one.", "The values with spin–orbit coupling rest on a further run, with no atom moved. All the others leave it out. In our tests on four compounds of Pb, formation energies lay 0.12 eV per atom below measured enthalpies on average without the coupling, and 0.03 below with it.", "The hull is built from a list of measured and predicted phases of these elements, in the same method. Most of those were relaxed by a learned potential and then loosely by DFT, which in a few left the potential's cell as it was.", "In our tests the cohesive energies of 22 transition metals missed by 0.4 eV per atom on average, and a compound carries its elements' errors in proportion.", "Without spin–orbit coupling, which lowers free atoms of Tl, Pb, Bi and Po, the cohesive energy is too high.", "The states at the Fermi level are averaged over about 0.1 eV.", "The formation energy is relative to fcc Rh, fcc Pd (ferromagnetic in r²SCAN, unlike the real metal; the moments lower that metal by about 10 meV per Pd atom) and rhombohedral Bi.", "Our list of phases has no other structure of this formula, so none was compared."], "caution": "Some of these results are doubtful; see the notes after them.", "structure": {"origin_choice": 2, "cell": {"a": 4.146, "c": 6.564}, "sites": [["Rh", "2a", 0.75, 0.25, 0], ["Pd", "2c", 0.25, 0.25, 0.3106], ["Bi", "2c", 0.25, 0.25, 0.7301]], "relaxed_in": "r²SCAN", "before_relaxation": {"source": "a calculated one from the Alexandria database", "space_group": "P4/nmm", "origin_choice": 2, "cell": {"a": 4.182, "c": 6.616}, "sites": [["Rh", "2a", 0.75, 0.25, 0], ["Pd", "2c", 0.25, 0.25, 0.3098], ["Bi", "2c", 0.25, 0.25, 0.7284]]}}, "values": {"formation_energy_eV_per_atom": -0.175, "energy_above_hull_meV_per_atom": 24, "cohesive_energy_eV_per_atom": 4.12, "band_gap_eV": 0.0, "states_at_fermi_level_per_eV_per_atom": 0.27, "unenhanced_sommerfeld_coefficient_mJ_per_K2_per_mol_of_atoms": 0.64, "density_g_per_cm3": 12.31, "volume_Å3_per_atom": 18.81, "magnetic_order": "none", "formation_energy_with_spin_orbit_eV_per_atom": -0.112, "band_gap_with_spin_orbit_eV": 0.0, "states_at_fermi_level_with_spin_orbit_per_eV_per_atom": 0.28, "dimensions_of_bonding": 3, "is_polar": false, "nearest_neighbours_Å": {"Rh–Bi": 2.73, "Pd–Bi": 2.75}, "neighbours": {"Rh": "4 Bi at 2.73 Å, 4 Pd at 2.91 Å and 4 Rh at 2.93 Å [cuboctahedron]", "Pd": "5 Bi (1 at 2.75 and 4 at 2.94 Å) and 4 Rh at 2.91 Å", "Bi": "4 Rh at 2.73 Å and 5 Pd (1 at 2.75 and 4 at 2.94 Å)"}, "shortest_distances_of_other_pairs_Å": {"Pd–Pd": 3.84}, "lowest_mixture_of_other_formulas": [{"formula": "PdBi", "space_group": "P6_3/mmc", "share_of_atoms": 0.667, "formation_energy_eV_per_atom": -0.298, "structure_is_from": "the Materials Project"}, {"formula": "Rh", "share_of_atoms": 0.333}], "energy_above_that_mixture_meV_per_atom": 24}, "notes_on_the_results": {"notes": ["In a separate calculation of its elastic constants at 0 K, a strain lowered the structure's energy, so it came out mechanically unstable. These values are for it undistorted.", "No lower state came from starting with parallel spins.", "Its electrons could fill whole bands, but these overlap the next by at least 1.36 eV."]}, "run_times": {"relaxation_and_ground_state": ["The learned potential PET-MAD, first guess at the structure, which DFT may not use (6 atoms): 10 s on 4 vCPUs (AMD EPYC).", "r²SCAN single point, 5 runs (6 atoms): from 6 s (294 k-points, light settings) to 12 s (294 k-points, spin-polarised, light settings) on 4 vCPUs (AMD EPYC), summing to 50 s.", "r²SCAN relaxation (6 atoms, 384 k-points, 5 steps): 15 s on 4 vCPUs (AMD EPYC).", "r²SCAN single point with band energies (6 atoms, 384 k-points, bands at 186 k-points): 14 s on 4 vCPUs (AMD EPYC).", "r²SCAN single point with density of states (6 atoms, 245 k-points, 1,960-point k-mesh for the density of states): 15 s on 4 vCPUs (AMD EPYC).", "r²SCAN+SOC single point with density of states (6 atoms, 245 k-points, 1,960-point k-mesh for the density of states): 19 s on 16 vCPUs (AMD EPYC).", "Together these used 12 vCPU-minutes."]}}